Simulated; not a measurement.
{"step": "CO* → C* + O*", "face": "hexagonal MoSi₂(10-11)", "about": "Part of a network of reactions for the thermal atomic layer deposition of MoSi2 on itself. The slab was cut from the crystal at rev-vdW-DF2's lattice (a = 4.612, c = 6.600 Å), and is 6.8 Å thick, with its lowest 45% of atoms held and Si outermost. In rev-vdW-DF2 it had the lowest surface energy, by only 0.7%, of 24 endings of 6 low-index faces that aren't polar, each in its smallest cell, at chemical potentials midway between those of the film's equilibria with its two neighbouring solids. In rev-vdW-DF2's tests of this slab with Cl, CO and an adatom, a finer k-mesh than the energies' moved an energy of adsorption by up to 0.02 eV (1.5%), a wider cell (where the site was the same) by 0.02 eV (1.3%), and more held layers by 0.03 eV (2.0%), where the percentages are of those energies' mean size. The solid MoSi2 of a cycle's reactions is the usual form, against which this one's static energy is +0.028 eV an atom in rev-vdW-DF2. The film is taken to be this form of the crystal, though it may grow in another, or be amorphous.", "method": "Plane-wave PAW DFT in our DFT code. rev-vdW-DF2 made the structures and vibrations, from starts that learned potentials proposed, and r²SCAN+rVV10, optB88-vdW and RPBE are single points on those structures. optB88-vdW is close kin to rev-vdW-DF2, so their agreement shows little, and RPBE has no dispersion, so it binds large fragments too weakly. A star marks what is adsorbed. Each fragment is alone in its cell on a clean face, where a film that grows is crowded and rough. Energies are electronic, with no zero-point energy unless they say so. The slab is Mo18Si42, with its lowest 27 atoms held, in a cell of 1.07 nm² by 22.5 Å, with a dipole correction. Its k-mesh is 2×2 shifted for structures and 3×3 for energies, which are extrapolated from a Gaussian smearing of 0.2 eV. Each energy had a search for lower electronic states. rev-vdW-DF2's also tested for a magnet, and the other methods have spin only where it found one. Wavenumbers are with the slab held still, so by the reduced mass the stretch of a bond to one of its atoms is too low, by up to about half where that atom is much the lighter. Reactants and products are each at their lowest found, and apart, from runs that aren't among those timed here. Free molecules and solids were relaxed in rev-vdW-DF2 too, in cells and meshes of their own, and each method has one cutoff for them and the slab. Atoms count as bonded within 1.22 times the sum of their covalent radii plus 0.1 Å, and hollows of different stacking aren't told apart.", "search": "The learned potential PET-MAD began 18 scans and 40 guesses with the bonds half made, and refined the lowest, which it also tried at 24 other places. Another learned potential climbed from 32 copies of the lowest tops. DFT tried 4 of the lowest paths, and a lower one may exist. Moves between sites and conformers are taken to be faster than the step. One calculator jumped between all these structures, which is the likely cause of any warning on its trajectory's energy.", "known_errors": ["Against 15 barriers of small molecules on Ru, Rh, Ir and NiAl, derived from measurements (three are those of functionals that match molecular beams, one of them RPBE), the mean absolute error was 0.41 eV (46% of the mean size) in rev-vdW-DF2, 0.50 (55%) in r²SCAN+rVV10, 0.35 (39%) in optB88-vdW and 0.16 (18%) in RPBE. On average rev-vdW-DF2 put the 7 from the gas 0.56 eV (77%) too low, the 5 splittings on the surface 0.29 eV (31%) too low and the 3 recombinations 0.28 eV (22%) too high. In rev-vdW-DF2, 29 differences between them of over 0.2 eV (0.87 on average) were 58% off, and 86% had the right sign. So rev-vdW-DF2 missed our pass mark (0.2 eV and 25%, with differences under 50% off and 85% right in sign). RPBE met it. Trends between faces are barely tested. No measured case had a halogen, a precursor or a large ligand, or was on Mo or a silicide.", "A random 162 steps were searched again on PET-MAD alone, about three times as hard and from another seed. In rev-vdW-DF2 its top was over 0.1 eV lower (about 14% of a typical barrier) in 24, and that much higher in 11. Only 10 of the lower ones were converged saddles that lead to the products, and those were at most 0.5 eV lower.", "As a test of the program alone, VASP made r²SCAN+rVV10 single points on the same structures for 1099 steps of smaller fragments without spin. Its barriers differed from our DFT code's by a mean 0.004 eV (0.6% of their mean size), and by at most 0.03."], "outcome": "The top is a saddle that was converged on DFT's forces, with a negative curvature along its mode. DFT relaxations from its two sides gave the structures before and after it. Those could stop at 0.05 eV/Å, so either may be a shelf and no true minimum.", "top_above_the_reactants_eV": {"rev-vdW-DF2": 1.09, "r²SCAN+rVV10": 1.08, "optB88-vdW": 1.06, "RPBE": 1.46, "range": "0.40 eV, 34% of their mean size (0.03 eV without RPBE)"}, "top_above_the_free_molecule_eV": {"rev-vdW-DF2": -0.3, "r²SCAN+rVV10": -0.37, "optB88-vdW": -0.28, "RPBE": 0.5, "range": "0.87 eV, 240% of their mean size (0.09 eV without RPBE)", "signs": "differ, but only by RPBE's"}, "reaction_energy_eV": {"rev-vdW-DF2": -0.8, "r²SCAN+rVV10": -1.03, "optB88-vdW": -0.81, "RPBE": -0.52, "range": "0.51 eV, 65% of their mean size (0.23 eV without RPBE)", "signs": "agree"}, "rates": {"about": "By transition-state theory, at kT/h over the highest in free energy of the top and the two sides, with no tunnelling, diffusion or count of equivalent paths. Where two fragments meet, a constant is per site, and is to be multiplied by both coverages. The adsorbate's atoms vibrate harmonically on a rigid slab, with imaginary modes and those under 50 cm⁻¹ raised to that, which understates the entropy of what is loosely bound.", "°C": [200, 300, 400], "forward": {"rev-vdW-DF2_zero_point_change_to_the_top_eV": -0.05, "rev-vdW-DF2_prefactor_over_the_top_at_300_°C_per_s": "5.2e+11", "log10_rate_constant_per_s": {"rev-vdW-DF2": [0.6, 2.5, 3.9], "r²SCAN+rVV10": [0.7, 2.6, 4.0], "optB88-vdW": [0.9, 2.8, 4.1], "RPBE": [-3.3, -0.7, 1.1], "range": [4.2, 3.5, 3.0], "range_without_RPBE": [0.3, 0.3, 0.2]}}, "backward": {"rev-vdW-DF2_zero_point_change_to_the_top_eV": -0.03, "rev-vdW-DF2_prefactor_over_the_top_at_300_°C_per_s": "6.5e+12", "log10_rate_constant_per_s": {"rev-vdW-DF2": [-7.0, -3.5, -1.1], "r²SCAN+rVV10": [-9.4, -5.5, -2.8], "optB88-vdW": [-6.8, -3.4, -0.9], "RPBE": [-8.0, -4.3, -1.8], "range": [2.6, 2.1, 1.9], "range_without_RPBE": [2.6, 2.1, 1.9]}}, "from_the_gas": {"about": "Of an ideal gas that is trapped at every collision, and then either leaves or takes this step, on 15 sites a nm².", "collisions_per_site_and_s_at_10_Pa": [15000.0, 14000.0, 13000.0], "log10_chance_per_collision": {"rev-vdW-DF2": [-1.2, -1.7, -2.0], "r²SCAN+rVV10": [-0.6, -1.1, -1.5], "optB88-vdW": [-1.4, -1.9, -2.2], "RPBE": [-9.8, -8.7, -8.0], "range": [9.2, 7.6, 6.5], "range_without_RPBE": [0.8, 0.8, 0.7]}}}, "in_rev-vdW-DF2": {"apart": {"CO*": "C to 1 Mo", "C*": "C to 2 Mo and 3 Si", "O*": "O to 2 Si"}, "along_the_path": {"before": {"eV_against_the_top_on_the_structures_mesh": -0.47, "parting_C1–O2_Å": 1.42, "bonded": "C to 1 Mo and 3 Si; O to 1 Si"}, "top": {"eV_against_the_top_on_the_structures_mesh": 0.0, "parting_C1–O2_Å": 1.88, "bonded": "C to 1 Mo and 2 Si; O to 2 Si"}, "after": {"eV_against_the_top_on_the_structures_mesh": -0.61, "parting_C1–O2_Å": 3.04, "bonded": "C to 2 Mo and 2 Si; O to 2 Si"}}, "at_the_top": {"bonds_to_the_slab_Å": {"C1–Si(s)": [1.82, 1.86], "C1–Mo(s)": [2.1], "O2–Si(s)": [1.77, 1.81]}, "bader_charge_e": -2.98, "bader_charges_e": {"C1": -1.58, "O2": -1.4}, "work_function_eV": {"clean": 5.07, "with_it": 5.08}, "d_band_centre_of_the_bonded_atoms_when_clean_eV": -0.28, "largest_move_of_a_slab_atom_Å": 0.39, "wavenumbers_cm-1": "309i 363 434 487 535 736", "structure_Å": "C1 0.00 0.00 -0.05; O2 -1.52 -0.77 0.74; Mo(s) -0.39 1.19 -1.73; Si(s) 0.64 -1.32 -1.13; Si(s) 1.44 1.15 0.23; Si(s) -2.53 -0.13 -0.57; Si(s) -1.60 -2.48 0.15"}}, "notes": ["No barrier was sought between the gas and its adsorbed state."], "run_times": ["a search for a fragment's poses with the learned potential PET-MAD (62 atoms): 116 s on 16 vCPUs (AMD EPYC).", "a search for a step's saddles with the learned potential PET-MAD (62 atoms): 693 s on 16 vCPUs (Intel Xeon).", "rev-vdW-DF2 search for a saddle and its ends in our DFT code, with the learned potential PET-MAD choosing the steps, 2 runs (62 atoms): 277 to 447 s each on 16 vCPUs (AMD EPYC).", "rev-vdW-DF2 relaxation of a slab in our DFT code (60 atoms): 35 s on 16 vCPUs (Intel Xeon).", "rev-vdW-DF2 single point on a slab in our DFT code, with a search for lower electronic states, 3 runs (60 to 62 atoms): 17 to 202 s each on 16 vCPUs (AMD EPYC).", "r²SCAN+rVV10 single point on a slab in our DFT code, with a search for lower electronic states, 2 runs (60 to 62 atoms): 61 to 72 s each on 16 vCPUs (AMD EPYC).", "optB88-vdW single point on a slab in our DFT code, with a search for lower electronic states, 2 runs (60 to 62 atoms): 30 to 101 s each on 16 vCPUs (AMD EPYC, Intel Xeon).", "RPBE single point on a slab in our DFT code, with a search for lower electronic states, 2 runs (60 to 62 atoms): 25 to 34 s each on 16 vCPUs (Intel Xeon).", "searches for saddles and their ends with a learned potential, and not DFT (62 atoms): 21 s on one shared H100.", "rev-vdW-DF2 force constants of an adsorbate by finite differences in our DFT code (62 atoms): 84 s on 16 vCPUs (AMD EPYC)."]}